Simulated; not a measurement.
{"formula": "RbNaPtH6", "space_group": "P312", "property": "relaxed structure and formation energy", "method": {"name": "r²SCAN", "program": "dft", "known_error": "On compounds other than oxides and halides in our tests, it missed measured formation enthalpies by 0.06 eV per atom and volumes by 1.6% on average. Its competing phases and elements may have used any of our builds. Put on one zero, their energies agreed within 0.13 meV per atom in nine of ten, but about one magnetic run in fifty ended in another state."}, "notes": ["A learned potential took the relaxation's first steps, and DFT finished it. No distortion of lower symmetry was looked for, except any that an order of spins or orbitals brings, so the crystal may be unstable against one.", "The values with spin–orbit coupling rest on a further run, with no atom moved. All the others leave it out.", "The hull is built from a list of measured and predicted phases of these elements, in the same method. Most of those were relaxed by a learned potential and then loosely by DFT, which in a few left the potential's cell as it was.", "In our tests the cohesive energies of 22 transition metals missed by 0.4 eV per atom on average, and a compound carries its elements' errors in proportion.", "The formation energy leaves out zero-point energy, which matters with so much hydrogen.", "The formation energy is relative to bcc Rb, bcc Na, fcc Pt and H₂ molecules.", "Our list of phases has no other structure of this formula, so none was compared.", "The gap in r²SCAN is typically 20 to 30% too narrow, by our tests.", "With spin–orbit coupling a gap in r²SCAN is usually too narrow, so it needn't be nearer the real one than the gap without."], "structure": {"cell": {"a": 5.372, "c": 5.612}, "sites": [["Rb", "1a", 0, 0, 0], ["Na", "1d", "1/3", "2/3", 0.5], ["Pt", "1f", "2/3", "1/3", 0.5], ["H", "6l", 0.4226, 0.0898, 0.6737]], "relaxed_in": "r²SCAN", "before_relaxation": {"source": "a calculated one from the Alexandria database", "space_group": "P312", "cell": {"a": 5.362, "c": 5.517}, "sites": [["Rb", "1a", 0, 0, 0], ["Na", "1d", "1/3", "2/3", 0.5], ["Pt", "1f", "2/3", "1/3", 0.5], ["H", "6l", 0.4206, 0.0878, 0.6791]]}}, "values": {"formation_energy_eV_per_atom": -0.386, "energy_above_hull_meV_per_atom": 69, "cohesive_energy_eV_per_atom": 2.78, "band_gap_eV": 4.4, "gap_is_direct": false, "least_direct_gap_eV": 4.77, "density_g_per_cm3": 3.67, "volume_Å3_per_atom": 15.58, "magnetic_order": "none", "formation_energy_with_spin_orbit_eV_per_atom": -0.389, "band_gap_with_spin_orbit_eV": 4.2, "least_direct_gap_with_spin_orbit_eV": 4.71, "dimensions_of_bonding": 3, "is_polar": false, "nearest_neighbours_Å": {"Pt–H": 1.63, "Na–H": 2.29, "Rb–H": 2.76}, "neighbours": {"Rb": "6 H at 2.76 Å", "Na": "6 H at 2.29 Å", "Pt": "6 H at 1.63 Å [PtH₆ octahedron]", "H": "1 Pt at 1.63 Å, 1 Na at 2.29 Å and 1 Rb at 2.76 Å"}, "shortest_distances_of_other_pairs_Å": {"Na–Pt": 3.1}, "lowest_mixture_of_other_formulas": [{"formula": "Na2PtH6", "space_group": "Fm-3m", "share_of_atoms": 0.5, "formation_energy_eV_per_atom": -0.436, "structure_is_from": "the Materials Project"}, {"formula": "Rb2PtH6", "space_group": "Fm-3m", "share_of_atoms": 0.5, "formation_energy_eV_per_atom": -0.473, "structure_is_from": "the Materials Project"}], "energy_above_that_mixture_meV_per_atom": 69}, "notes_on_the_results": {"notes": ["Through its 6 H, Na shares edges with 3 Pt. Through its 6 H, Pt shares edges with 3 Na. That count leaves out Rb.", "No moments survive from a start with parallel spins.", "The band gap is indirect, from a point near k = (0, 0, 0.33) to L. The least direct gap lies at L. Here k is in the reciprocal axes of the conventional cell."]}, "run_times": {"relaxation_and_ground_state": ["The learned potential PET-MAD, first guess at the structure, which DFT may not use (9 atoms): 16 s on 4 vCPUs (AMD EPYC).", "r²SCAN single point, 3 runs (9 atoms): from 8 s (81 k-points, spin-polarised) to 10 s (7×7×7 k-mesh) on 4 vCPUs (Intel Xeon), summing to 26 s.", "r²SCAN relaxation (9 atoms, 81 k-points, 5 steps): 12 s on 4 vCPUs (Intel Xeon).", "r²SCAN single point with band energies, 2 runs (9 atoms, 81 k-points): 10 s (bands at 67 k-points) and 10 s (bands at 12 k-points) on 4 vCPUs (Intel Xeon).", "r²SCAN+SOC single point with band energies (9 atoms, 4×4×4 k-mesh, bands at 11 k-points): 18 s on 4 vCPUs (Intel Xeon).", "r²SCAN+SOC single point with band energies (9 atoms, 4×4×4 k-mesh, with a search for the band edges over many further k-points): 7 s on 16 vCPUs (Intel Xeon).", "Together these used 8.0 vCPU-minutes."]}}